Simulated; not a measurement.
{"formula": "VIr2Pd", "space_group": "Amm2", "property": "magnetic ground state among collinear orders", "method": {"name": "r²SCAN", "program": "dft", "known_error": "On metals of V to Ni other than oxides and halides in our tests, it told rightly whether a magnet has a net moment or is an antiferromagnet in 82 of 96, made strong magnets' net moments 14% too large on average, and gave moments to 13 of 22 that have no magnetic order. Its competing phases and elements may have used any of our builds. Put on one zero, their energies agreed within 0.13 meV per atom in nine of ten, but about one magnetic run in fifty ended in another state."}, "notes": ["The moments are spins alone, and a site's is that within a sphere whose radius is about 0.4 of its atom's shortest bond.", "A label such as V1 counts that element's sites, in the structure's order.", "The values with spin–orbit coupling rest on a further run, with no atom moved and the spins started along c. All the others leave it out.", "The polarisation is averaged over about 0.1 eV.", "Moments that are too large can reverse the polarisation's sign, as they do in iron.", "In our tests r²SCAN made most magnetic metals' net moments too large, a few by over half. A weak moment can be several times too large, and even a large one may not be real."], "caution": "Some of these results are doubtful; see the notes after them.", "values": {"magnetic_order": "ferromagnetic", "kind_of_order_is_decided_in_this_method": false, "net_moment_μB_per_formula_unit": 0.1, "magnetisation_T": 0.022, "site_moments_μB": {"V1": 0.27, "Ir2": -0.04}, "spin_polarisation_at_fermi_level_percent": 11, "with_spin_orbit": {"net_spin_moment_μB_per_formula_unit": 0.05}, "without_it_on_the_same_k_points": {"net_spin_moment_μB_per_formula_unit": 0.05}, "list_of_orders": [{"order": "parallel spins", "energy_meV_per_magnetic_atom": 0}, {"order": "spins opposed in all of the V1–V1 pairs at 5.46 Å", "energy_meV_per_magnetic_atom": 2.2}, {"order": "no moments", "energy_meV_per_magnetic_atom": 3.0}]}, "structure": {"cell": {"a": 4.334, "b": 5.423, "c": 9.479}, "sites": [["V", "2a", 0, 0, 0], ["V", "2b", 0.5, 0, 0.3452], ["Ir", "2a", 0, 0, 0.5052], ["Ir", "2b", 0.5, 0, 0.8403], ["Ir", "4d", 0, 0.2496, 0.7587], ["Pd", "4e", 0.5, 0.2463, 0.0917]], "relaxed_in": "r²SCAN", "starting_structure": "a calculated one from the Open Quantum Materials Database"}, "ground_state": {"method": "r²SCAN", "program": "dft", "energy_above_hull_meV_per_atom": 82}, "notes_on_the_results": {"notes": ["By their coarse meshes of k-points, the list's energies can be several meV off.", "The magnetic order is undecided, since the lowest states are too close to rank with confidence. The values are for one of them. DFT often gives a metal weak moments that the real one lacks, so this one's may not be real.", "This is the lowest state found from seven collinear starts. The list's distances and energies, per magnetic atom, are from rougher runs with fewer k-points, on the structure relaxed from parallel spins. With the full k-points, and relaxed only where that promised a gain, the best other state lies 0.9 meV per magnetic atom higher. The atoms that count as magnetic here are half of the V."]}}